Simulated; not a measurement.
{"formula": "LaNiO2(O2)", "space_group": "P-1", "property": "band gap", "method": {"name": "HSE06, without phonons or spin–orbit coupling", "program": "dft", "known_error": "In our tests on 44 magnetic insulators of 3d metals, HSE06 missed the measured gap, mostly an edge of absorption, by 0.7 eV on average, and was usually too wide."}, "notes": ["Whether the gap is direct is judged in the zone of the magnetic cell, which is twice as large as the crystal's primitive cell and folds its bands.", "The remaining notes are on the crystal's structure and ground state.", "r²SCAN+U can choose the wrong magnetic order, or give one to a crystal that really has none."], "values": {"band_gap_eV": 2.44, "gap_type": "indirect", "least_direct_gap_eV": 2.68, "sizes_of_the_largest_moments_within_atomic_spheres_μB": {"Ni": 0.88}}, "structure": {"cell": {"a": 3.977, "b": 4.021, "c": 5.732, "alpha": 72.42, "beta": 74.47, "gamma": 63.64}, "sites": [["La", "1a", 0, 0, 0], ["Ni", "1h", 0.5, 0.5, 0.5], ["O", "2i", 0.0032, 0.1676, 0.5211], ["O", "2i", 0.382, 0.3886, 0.8322]], "relaxed_in": "r²SCAN+U (U = 2.4 eV on Ni)", "starting_structure": "a calculated one from the Alexandria database"}, "ground_state": {"method": "r²SCAN+U", "program": "dft", "energy_above_hull_meV_per_atom": 169, "band_gap_eV": 1.08, "magnetic_order": "antiferromagnetic"}, "run_times": {"this_property": ["HSE06 single point with band energies (12 atoms, 60 k-points, bands at 6 k-points, spin-polarised): 51 s on 16 vCPUs (AMD EPYC)."]}}